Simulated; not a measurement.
{"formula": "C13H12O3", "space_group": "P2_1", "property": "band gap", "method": {"name": "HSE06, without phonons or spin–orbit coupling, but for the values that name the coupling", "program": "dft", "known_error": ""}, "notes": ["HSE06's band edges were sought on its k-mesh, at points where the ground state's bands lie at or near their edges, and where its own levels pointed to a narrower gap. So a place that symmetry doesn't fix is usually taken from those bands, and is only rough.", "Coordinates of k are in the reciprocal axes of the conventional cell."], "structure": {"cell": {"a": 6.455, "b": 10.899, "c": 7.872, "beta": 110.5}, "sites": [["C", "2a", 0.0196, 0, 0.0625], ["C", "2a", 0.1641, 0.9975, 0.2323], ["C", "2a", 0.1791, 0.3895, 0.5025], ["C", "2a", 0.2015, 0.5538, 0.9914], ["C", "2a", 0.2474, 0.6536, 0.898], ["C", "2a", 0.2498, 0.5174, 0.5224], ["C", "2a", 0.3278, 0.2987, 0.5409], ["C", "2a", 0.3732, 0.5067, 0.1408], ["C", "2a", 0.3704, 0.1525, 0.905], ["C", "2a", 0.3918, 0.9478, 0.2822], ["C", "2a", 0.4145, 0.0546, 0.8091], ["C", "2a", 0.4287, 0.8248, 0.3799], ["C", "2a", 0.4593, 0.702, 0.9488], ["H", "2a", 0.0025, 0.3741, 0.4436], ["H", "2a", 0.0659, 0.9593, 0.9546], ["H", "2a", 0.1193, 0.0327, 0.3439], ["H", "2a", 0.1148, 0.6936, 0.7854], ["H", "2a", 0.2046, 0.1901, 0.8644], ["H", "2a", 0.2772, 0.2042, 0.5088], ["H", "2a", 0.2638, 0.7433, 0.511], ["H", "2a", 0.2839, 0.0159, 0.6942], ["H", "2a", 0.3408, 0.4306, 0.2166], ["H", "2a", 0.3478, 0.7553, 0.2773], ["H", "2a", 0.439, 0.9379, 0.162], ["H", "2a", 0.4908, 0.7781, 0.8728], ["O", "2a", 0.1227, 0.603, 0.4585], ["O", "2a", 0.3385, 0.823, 0.5205], ["O", "2a", 0.4641, 0.5426, 0.604]], "relaxed_in": "r²SCAN+rVV10", "starting_structure": "a measured one from the Crystallography Open Database"}, "values": {"band_gap_eV": 3.76, "gap_type": "indirect", "valence_top_at": "Γ", "conduction_bottom_at": "zone-boundary point k = (0.5, 0, −0.5)", "least_direct_gap_eV": 3.83, "least_direct_gap_at": "near k = (0.03, 0, 0.12)", "band_gap_with_spin_orbit_eV": 3.76}, "ground_state": {"method": "r²SCAN+rVV10", "program": "dft", "energy_above_hull_meV_per_atom": 227, "band_gap_eV": 2.96, "magnetic_order": "none"}, "notes_on_the_results": {"notes": ["Spin–orbit coupling doesn't change the gap in r²SCAN on this structure, and so is taken not to change HSE06's."]}, "run_times": {"this_property": ["HSE06 single point with band energies (56 atoms, 24 k-points, bands at 5 k-points): 34 s on 32 vCPUs (AMD EPYC).", "r²SCAN single point, 2 runs (56 atoms): 10 s (20 k-points) and 22 s (90 k-points) on 16 vCPUs (AMD EPYC).", "r²SCAN single point with band energies, 4 runs (56 atoms, 20 k-points): from 14 s (bands at 11 k-points) to 30 s (bands at 73 k-points) on 16 vCPUs (AMD EPYC), summing to 82 s.", "r²SCAN+SOC single point with band energies (56 atoms, 20 k-points, with a search for the band edges over many further k-points): 2.0 min on 16 vCPUs (AMD EPYC).", "Together these used 81 vCPU-minutes.", "Of these, the runs added for a study of the band edges with spin–orbit coupling (methods run: r²SCAN, r²SCAN+SOC) used 63 vCPU-minutes.", "A calculation may also rest on runs that weren't added for it."]}}